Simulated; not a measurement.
{"formula": "C12H11CdN9O3", "space_group": "C2", "property": "relaxed structure and formation energy", "method": {"name": "r²SCAN+rVV10", "program": "dft", "known_error": "On molecular and organic crystals with hydrogen in our tests, none with a Hubbard U, it put 14 formation energies 0.1 eV per atom below their measured enthalpies, and made volumes 5% too small, on average. Its competing phases and elements may have used any of our builds. Put on one zero, their energies agreed within 0.13 meV per atom in nine of ten, but about one magnetic run in fifty ended in another state."}, "notes": ["The hull is built from a list of measured and predicted phases of these elements, in the same method. Most of those were relaxed by a learned potential and then loosely by DFT, which in a few left the potential's cell as it was.", "The formation energy leaves out zero-point energy, which matters with so much hydrogen.", "An organic compound can lie far above the hull and still keep, since its bonds change only over high barriers.", "The groups are judged by their atoms' distances, and leave out bonds to metals.", "A label such as C1 counts that element's sites, in the structure's order.", "The formation energy is relative to hcp Cd, graphite, O₂ molecules, N₂ molecules and H₂ molecules.", "Our list of phases has no other structure of this formula, so none was compared.", "The gap in r²SCAN+rVV10 is typically 20 to 30% too narrow, by our tests."], "values": {"formation_energy_eV_per_atom": -0.125, "energy_above_hull_meV_per_atom": 258, "cohesive_energy_eV_per_atom": 4.88, "band_gap_eV": 2.94, "gap_is_direct": false, "least_direct_gap_eV": 2.99, "density_g_per_cm3": 1.85, "volume_Å3_per_atom": 10.98, "magnetic_order": "none", "covalent_groups_of_non_metals_per_formula_unit": {"C8H7N3O": 1, "C2N3": 2, "H2O": 2}, "dimensions_of_bonding": 2, "is_polar": true, "nearest_neighbours_Å": {"O–H": 0.97, "C–H": 1.08, "C–N": 1.17, "C–O": 1.35, "C–C": 1.39, "Cd–N": 2.26}, "neighbours": {"Cd": "5 N at 2.26 to 2.35 Å and 1 O at 2.36 Å [CdN₅O octahedron, angles 85 to 97°]", "C1": "3 C (2 at 1.40 and 1 at 1.45 Å)", "C2 and C7": "1 H at 1.08 Å and 2 C at 1.39 to 1.40 Å (C–C–C 119°)", "C3 and C8": "1 H at 1.08 Å, 1 N at 1.33 to 1.34 Å and 1 C at 1.39 to 1.40 Å (N–C–C 122 to 123°)", "C4 and C9": "1 N at 1.30 Å, 1 O at 1.35 to 1.36 Å and 1 C at 1.45 to 1.47 Å", "C5, C6, C11 and C12": "2 N at 1.17 to 1.29 Å (170 to 175° apart)", "C10": "3 H at 1.09 Å and 1 C at 1.47 Å", "O1": "2 C at 1.35 and 1.36 Å (103° apart)", "O2": "2 H at 0.99 Å (106° apart) and 1 Cd at 2.36 Å", "O3": "2 H at 0.97 and 0.98 Å (104° apart)", "N1 and N9": "2 C at 1.28 to 1.29 Å (123 to 129° apart)", "N2 and N6": "1 C at 1.30 Å and 1 N at 1.39 Å (C–N–N 106 to 108°)", "N3, N5, N7 and N8": "1 C at 1.17 Å and 1 Cd at 2.26 to 2.33 Å (C–N–Cd 144 to 161°)", "N4": "2 C at 1.33 and 1.34 Å (119° apart) and 1 Cd at 2.35 Å", "H1, H2, H3, H4, H5, H7 and H8": "1 C at 1.08 to 1.09 Å", "H6": "1 O at 0.99 Å, facing 1 N at 1.80 Å (O–H···N 173°)", "H9": "1 O at 0.99 Å, facing 1 O at 1.67 Å (O–H···O 176°)", "H10": "1 O at 0.98 Å, facing 1 O at 1.79 Å (O–H···O 172°)", "H11": "1 O at 0.97 Å, facing 1 N at 2.11 Å (O–H···N 147°)"}, "lowest_mixture_of_other_formulas": [{"formula": "C3H6N6", "space_group": "P2_1/c", "share_of_atoms": 0.556, "formation_energy_eV_per_atom": -0.23}, {"formula": "C", "share_of_atoms": 0.194}, {"formula": "NH4CH2O2N", "space_group": "Ibam", "share_of_atoms": 0.153, "formation_energy_eV_per_atom": -0.731, "structure_is_from": "the Materials Project"}, {"formula": "CdCO3", "space_group": "R-3c", "share_of_atoms": 0.069, "formation_energy_eV_per_atom": -1.547, "structure_is_from": "the Materials Project"}, {"formula": "CdO", "space_group": "Fm-3m", "share_of_atoms": 0.028, "formation_energy_eV_per_atom": -1.313, "structure_is_from": "the Materials Project"}], "energy_above_that_mixture_meV_per_atom": 258}, "structure": {"cell": {"a": 24.879, "b": 8.32, "c": 7.912, "beta": 105.01}, "sites": [["Cd", "4c", 0.1324, 0.0049, 0.2117], ["C", "4c", -0.0007, 0.6387, 0.2492], ["C", "4c", 0.0224, 0.4889, 0.2303], ["C", "4c", 0.0292, 0.7771, 0.231], ["C", "4c", 0.0538, 0.6534, 0.7095], ["C", "4c", 0.0672, 0.1322, 0.8167], ["C", "4c", 0.0731, 0.1311, 0.5305], ["C", "4c", 0.0736, 0.4832, 0.1909], ["C", "4c", 0.1003, 0.6263, 0.1746], ["C", "4c", 0.1292, 0.573, 0.6569], ["C", "4c", 0.1715, 0.4582, 0.6334], ["C", "4c", 0.2168, 0.3026, 0.1647], ["C", "4c", 0.2211, 0.8827, 0.9847], ["O", "4c", 0.0841, 0.5179, 0.7047], ["O", "4c", 0.1941, 0.8911, 0.4613], ["O", "4c", 0.2468, 0.1586, 0.6361], ["N", "4c", 0.0498, 0.1631, 0.6531], ["N", "4c", 0.078, 0.7807, 0.6698], ["N", "4c", 0.0764, 0.1161, 0.9686], ["N", "4c", 0.0786, 0.7701, 0.1958], ["N", "4c", 0.0898, 0.1137, 0.4065], ["N", "4c", 0.127, 0.7279, 0.6361], ["N", "4c", 0.1852, 0.869, 0.0537], ["N", "4c", 0.1947, 0.2156, 0.2411], ["N", "4c", 0.2383, 0.4116, 0.0855], ["H", "4c", 0.001, 0.3792, 0.2475], ["H", "4c", 0.0131, 0.8955, 0.2477], ["H", "4c", 0.0923, 0.3692, 0.1733], ["H", "4c", 0.1404, 0.6288, 0.1446], ["H", "4c", 0.1561, 0.3867, 0.5148], ["H", "4c", 0.1711, 0.8398, 0.5311], ["H", "4c", 0.1821, 0.3741, 0.7425], ["H", "4c", 0.2088, 0.5223, 0.6241], ["H", "4c", 0.217, 0.8041, 0.4298], ["H", "4c", 0.2277, 0.0691, 0.5648], ["H", "4c", 0.2417, 0.6155, 0.2467]], "relaxed_in": "r²SCAN+rVV10", "before_relaxation": {"source": "a measured one from the Crystallography Open Database", "space_group": "C2", "cell": {"a": 25.801, "b": 8.54, "c": 7.819, "beta": 100.45}, "sites": [["Cd", "4c", 0.1293, 0, 0.1975], ["C", "4c", 0.0019, 0.6383, 0.2458], ["C", "4c", 0.0245, 0.4948, 0.2279], ["C", "4c", 0.0307, 0.7723, 0.2277], ["C", "4c", 0.0508, 0.6542, 0.7113], ["C", "4c", 0.0668, 0.1252, 0.8123], ["C", "4c", 0.0715, 0.1277, 0.5267], ["C", "4c", 0.0751, 0.4913, 0.1888], ["C", "4c", 0.1007, 0.627, 0.1734], ["C", "4c", 0.1261, 0.5784, 0.6689], ["C", "4c", 0.1687, 0.4659, 0.6585], ["C", "4c", 0.2144, 0.2975, 0.1645], ["C", "4c", 0.2189, 0.8827, 0.9636], ["O", "4c", 0.0817, 0.5236, 0.7199], ["O", "4c", 0.1873, 0.8967, 0.4401], ["O", "4c", 0.2442, 0.1676, 0.623], ["N", "4c", 0.0483, 0.165, 0.6556], ["N", "4c", 0.0732, 0.7762, 0.6627], ["N", "4c", 0.0774, 0.0998, 0.9577], ["N", "4c", 0.0794, 0.7682, 0.1922], ["N", "4c", 0.0874, 0.1043, 0.4005], ["N", "4c", 0.1226, 0.7255, 0.634], ["N", "4c", 0.1847, 0.8738, 0.0376], ["N", "4c", 0.1871, 0.2108, 0.2131], ["N", "4c", 0.2422, 0.4104, 0.1171], ["H", "4c", 0.0065, 0.4026, 0.2414], ["H", "4c", 0.0155, 0.8693, 0.2408], ["H", "4c", 0.0911, 0.3961, 0.1734], ["H", "4c", 0.1346, 0.6226, 0.1488], ["H", "4c", 0.1546, 0.3777, 0.5892], ["H", "4c", 0.1702, 0.8607, 0.5206], ["H", "4c", 0.1839, 0.431, 0.7734], ["H", "4c", 0.1953, 0.5156, 0.6061], ["H", "4c", 0.2097, 0.8336, 0.405], ["H", "4c", 0.2219, 0.1341, 0.5355], ["H", "4c", 0.2488, 0.6052, 0.2872]]}}, "measured": ["Measured at 298 K: a = 25.801 Å, b = 8.540 Å, c = 7.819 Å and β = 100.45° (Ding et al., RSC Adv., 2017; COD 7227616). The relaxed volume is 6.6% smaller. In the measured cell, the relaxed fractional coordinates put every atom but H within 0.27 Å of its measured place, and every H within 0.62 Å. A measured place of H is often rough, above all where it was found with X-rays, which hardly see H and put it too near the atom that it is bonded to."], "notes_on_the_results": {"notes": ["DFT reaches this structure both by itself and after a learned potential has taken the relaxation's first steps. No distortion of lower symmetry was looked for, except any that an order of spins or orbitals brings, so the crystal may be unstable against one.", "Its volume ends 7% smaller than in the measured structure from which it began. The calculation leaves out thermal and zero-point expansion.", "The strongest bonds, judged by their lengths, form layers and separate H₂O groups, and the shortest contact between those is O–H at 1.67 Å. Between atoms other than H it is O–O at 2.66 Å.", "No moments survive from a start with parallel spins.", "The band gap is indirect, from the zone-boundary point k = (1, 0, −0.5) to Γ. The least direct gap lies at Γ. Here k is in the reciprocal axes of the conventional cell."]}, "run_times": {"relaxation_and_ground_state": ["The learned potential PET-MAD, first guess at the structure, which DFT may not use (72 atoms): 76 s on 4 vCPUs (AMD EPYC).", "r²SCAN+rVV10 single point, 2 runs (72 atoms, 15 k-points, spin-polarised): 26 to 27 s each on 16 vCPUs (AMD EPYC).", "r²SCAN+rVV10 relaxation, 4 runs (72 atoms): from 12 s (9 k-points, 2 steps) to 79 s (15 k-points, 15 steps) on 16 vCPUs (AMD EPYC), summing to 3.0 min.", "r²SCAN+rVV10 single point with band energies, 2 runs (72 atoms, 15 k-points): 47 s (bands at 28 k-points) and 68 s (bands at 58 k-points) on 16 vCPUs (AMD EPYC).", "Together these used 98 vCPU-minutes."]}}